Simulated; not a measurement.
{"formula": "Ba2AgAu", "space_group": "Pmc2_1", "property": "relaxed structure and formation energy", "method": {"name": "r²SCAN", "program": "dft", "known_error": "On alloys and other crystals with few anions or none in our tests, it missed measured formation enthalpies by 0.05 eV per atom and volumes by 1.5% on average. Its competing phases and elements may have used any of our builds. Put on one zero, their energies agreed within 0.13 meV per atom in nine of ten, but about one magnetic run in fifty ended in another state."}, "notes": ["A learned potential took the relaxation's first steps, and DFT finished it. No distortion of lower symmetry was looked for, except any that an order of spins or orbitals brings, so the crystal may be unstable against one.", "The values with spin–orbit coupling rest on a further run, with no atom moved. All the others leave it out.", "The hull is built from a list of measured and predicted phases of these elements, in the same method. Most of those were relaxed by a learned potential and then loosely by DFT, which in a few left the potential's cell as it was.", "In our tests the cohesive energies of 22 transition metals missed by 0.4 eV per atom on average, and a compound carries its elements' errors in proportion.", "The states at the Fermi level are averaged over about 0.1 eV.", "A label such as Ba1 counts that element's sites, in the structure's order.", "The formation energy is relative to bcc Ba, fcc Ag and fcc Au."], "structure": {"cell": {"a": 4.946, "b": 6.533, "c": 8.59}, "sites": [["Ba", "2a", 0, 0.1124, 0], ["Ba", "2b", 0.5, 0.3784, 0.3652], ["Ag", "2a", 0, 0.3716, 0.6504], ["Au", "2b", 0.5, 0.1287, 0.7204]], "relaxed_in": "r²SCAN", "before_relaxation": {"source": "a calculated one from the Open Quantum Materials Database", "space_group": "Pmc2_1", "cell": {"a": 4.983, "b": 6.594, "c": 8.603}, "sites": [["Ba", "2a", 0, 0.1122, 0], ["Ba", "2b", 0.5, 0.3788, 0.3631], ["Ag", "2a", 0, 0.3738, 0.6477], ["Au", "2b", 0.5, 0.125, 0.7187]]}}, "values": {"formation_energy_eV_per_atom": -0.53, "energy_above_hull_meV_per_atom": 0, "cohesive_energy_eV_per_atom": 3.12, "band_gap_eV": 0.0, "states_at_fermi_level_per_eV_per_atom": 0.63, "unenhanced_sommerfeld_coefficient_mJ_per_K2_per_mol_of_atoms": 1.49, "density_g_per_cm3": 6.93, "volume_Å3_per_atom": 34.7, "magnetic_order": "none", "formation_energy_with_spin_orbit_eV_per_atom": -0.526, "band_gap_with_spin_orbit_eV": 0.0, "states_at_fermi_level_with_spin_orbit_per_eV_per_atom": 0.62, "dimensions_of_bonding": 3, "is_polar": true, "nearest_neighbours_Å": {"Ag–Au": 3.0, "Ba–Ag": 3.42, "Ba–Au": 3.45}, "neighbours": {"Ba1": "3 Ag (1 at 3.42, 1 at 3.45 and 1 at 3.61 Å), 4 Au (2 at 3.45 and 2 at 3.49 Å) and 6 Ba (2 at 4.21, 2 at 4.30 and 2 at 4.36 Å)", "Ba2": "3 Au (1 at 3.45, 1 at 3.46 and 1 at 3.54 Å), 4 Ag (2 at 3.48 and 2 at 3.49 Å) and 6 Ba (2 at 4.21, 2 at 4.30 and 2 at 4.36 Å)", "Ag": "2 Au at 3.00 Å (111° apart) and 7 Ba at 3.42 to 3.61 Å", "Au": "2 Ag at 3.00 Å (111° apart) and 7 Ba at 3.45 to 3.54 Å"}, "lowest_mixture_of_other_formulas": [{"formula": "Ba4Ag3Au", "space_group": "Pm", "share_of_atoms": 0.5, "formation_energy_eV_per_atom": -0.398, "structure_is_from": "OQMD"}, {"formula": "Ba4AgAu3", "space_group": "Pm", "share_of_atoms": 0.5, "formation_energy_eV_per_atom": -0.66, "structure_is_from": "OQMD"}], "energy_above_that_mixture_meV_per_atom": -1}, "notes_on_the_results": {"notes": ["Another structure of this formula, one built by analogy with a form of Ba₂PtAu, in space group Pmc2_1 too, lies 5 meV per atom above the crystal, which counts as a tie, and has nearly the same volume.", "The relaxed crystal is itself among the listed phases, one from OQMD.", "No lower state came from starting with parallel or opposed spins."]}, "run_times": {"relaxation_and_ground_state": ["The learned potential PET-MAD, first guess at the structure, which DFT may not use (8 atoms): 12 s on 4 vCPUs (Intel Xeon).", "r²SCAN single point, 9 runs (8 atoms): from 16 s (120 k-points, light settings) to 45 s (120 k-points, spin-polarised, light settings) on 4 vCPUs (AMD EPYC), summing to 5.0 min.", "r²SCAN single point, 2 runs (16 atoms, 60 k-points, spin-polarised, light settings): 23 to 31 s each on 16 vCPUs (AMD EPYC).", "r²SCAN relaxation (8 atoms, 144 k-points, 4 steps): 16 s on 16 vCPUs (AMD EPYC).", "r²SCAN single point with band energies (8 atoms, 160 k-points, bands at 164 k-points): 16 s on 16 vCPUs (AMD EPYC).", "r²SCAN single point with density of states (8 atoms, 90 k-points, 720-point k-mesh for the density of states): 13 s on 16 vCPUs (AMD EPYC).", "r²SCAN+SOC single point with density of states (8 atoms, 90 k-points, 720-point k-mesh for the density of states): 48 s on 16 vCPUs (AMD EPYC).", "Together these used 60 vCPU-minutes."]}}